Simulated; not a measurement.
{"fragment": "CH", "formula": "CH", "face": "Al₃Ti(110)", "about": "Part of a network of reactions for the thermal atomic layer deposition of Al3Ti on itself. The slab was cut from the crystal at rev-vdW-DF2's lattice (a = 3.833, c = 8.610 Å), and is 8.1 Å thick, with its lowest 57% of atoms held and Al outermost. In rev-vdW-DF2 it had the lowest surface energy of 23 endings of 9 low-index faces that aren't polar, each in its smallest cell, at chemical potentials midway between those of the film's equilibria with its two neighbouring solids. In rev-vdW-DF2's tests of this slab with Cl, CO and an adatom, a finer k-mesh than the energies' moved an energy of adsorption by up to 0.03 eV (1.9%), a wider cell (where the site was the same) by 0.007 eV (0.5%), and more held layers by 0.07 eV (4.5%), where the percentages are of those energies' mean size.", "method": "Plane-wave PAW DFT. rev-vdW-DF2 made the structures and vibrations, from starts that learned potentials proposed, and r²SCAN+rVV10, optB88-vdW and RPBE are single points on those structures. optB88-vdW is close kin to rev-vdW-DF2, so their agreement shows little, and RPBE has no dispersion, so it binds large fragments too weakly. A star marks what is adsorbed. Each fragment is alone in its cell on a clean face, where a film that grows is crowded and rough. Energies are electronic, with no zero-point energy unless they say so. The slab is Al66Ti18, with its lowest 48 atoms held, in a cell of 1.40 nm² by 22.5 Å, with a dipole correction. Its k-mesh is 2×2 shifted for structures and 3×3 shifted for energies, which are extrapolated from a Gaussian smearing of 0.2 eV. Each energy had a search for lower electronic states. rev-vdW-DF2's also tested for a magnet, and the other methods have spin only where it found one. Free molecules and solids were relaxed in rev-vdW-DF2 too, in cells and meshes of their own, and each method has one cutoff for them and the slab. Atoms count as bonded within 1.22 times the sum of their covalent radii plus 0.1 Å, and hollows of different stacking aren't told apart. Wavenumbers are with the slab held still, so by the reduced mass the stretch of a bond to one of its atoms is too low, by up to about half where that atom is much the lighter.", "search": "The learned potential PET-MAD relaxed 32 starts, which were made by docking it at random sites. It then tried 16 changes to the lowest. Another learned potential relaxed 48 more starts. DFT relaxed 2 of the proposed structures.", "known_errors": ["Against 9 binding energies of H, O and small molecules on Ru, Rh and Ir, derived from measurements, the mean absolute error was 0.33 eV (29% of the mean size) in rev-vdW-DF2, 0.49 (43%) in r²SCAN+rVV10, 0.33 (29%) in optB88-vdW and 0.29 (25%) in RPBE. In rev-vdW-DF2, all of them were too strong. RPBE's error is mostly that of NH₃ and two alkanes, which it binds too weakly or not at all. In rev-vdW-DF2, 7 differences between them of over 0.2 eV (0.61 on average) were 25% off, and 100% had the right sign. So rev-vdW-DF2 missed our pass mark (0.2 eV and 25%, with differences under 50% off and 85% right in sign). Trends between faces are barely tested. No measured case had a halogen, a precursor or a large ligand, or was on Mo or a compound.", "A random 75 early fragments were searched again, about three times as hard and from another seed. In rev-vdW-DF2 that found a state over 0.1 eV lower (3% of a mean formation energy) in 6 of them, by at most 0.8 eV. The larger ones among them had had about 50 to 65 starts on PET-MAD, where later ones have 112."], "formation_energy_eV": {"reaction": "CH4(g) → CH* + 1.5 H2(g)", "rev-vdW-DF2": 1.2, "r²SCAN+rVV10": 1.32, "optB88-vdW": 1.17, "RPBE": 1.66, "range": "0.49 eV, 37% of their mean size (0.15 eV without RPBE)", "signs": "agree"}, "in_rev-vdW-DF2": {"bonded": "C to 3 Al and 1 Ti", "bonds_to_the_slab_Å": {"C1–Ti(s)": [2.02], "C1–Al(s)": [2.08, 2.16, 2.16]}, "own_bonds_Å": {"C1–H2": 1.1}, "bader_charge_e": -1.93, "bader_charges_e": {"C1": -1.97, "H2": 0.04}, "work_function_eV": {"clean": 4.3, "with_it": 4.2}, "d_band_centre_of_the_bonded_atoms_when_clean_eV": 1.23, "largest_move_of_a_slab_atom_Å": 0.23, "wavenumbers_cm-1": "355 414 513 635 750 2986", "poses_and_their_eV_above_it_on_the_structures_mesh": [["C to 2 Al and 1 Ti", -0.03], ["C to 3 Al and 1 Ti", 0.0]], "structure_Å": "C1 0.00 0.00 0.26; H2 -0.49 0.00 1.25; Ti(s) 1.39 0.00 -1.21; Al(s) -1.40 0.00 -1.27; Al(s) 0.11 -2.14 0.03; Al(s) 0.11 2.14 0.04"}, "run_times": ["a search for a fragment's poses with the learned potential PET-MAD (86 atoms): 122 s on 16 vCPUs (Intel Xeon).", "relaxations with a learned potential, and not DFT (86 atoms): 5 s on one shared H100.", "rev-vdW-DF2 relaxation of a slab, 3 runs (84 to 86 atoms): 22 to 54 s each on 16 vCPUs (AMD EPYC, Intel Xeon).", "rev-vdW-DF2 single point on a slab, with a search for lower electronic states, 4 runs (84 to 86 atoms): 23 to 462 s each on 16 vCPUs (AMD EPYC, Intel Xeon).", "r²SCAN+rVV10 single point on a slab, with a search for lower electronic states, 2 runs (84 to 86 atoms): 101 to 110 s each on 16 vCPUs (AMD EPYC).", "optB88-vdW single point on a slab, with a search for lower electronic states, 2 runs (84 to 86 atoms): 31 to 43 s each on 16 vCPUs (AMD EPYC).", "RPBE single point on a slab, with a search for lower electronic states, 2 runs (84 to 86 atoms): 31 to 66 s each on 16 vCPUs (AMD EPYC, Intel Xeon).", "rev-vdW-DF2 force constants of an adsorbate by finite differences in the DFT code (86 atoms): 124 s on 16 vCPUs (AMD EPYC)."]}